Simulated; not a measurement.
{"formula": "V3Ge", "space_group": "Pm-3n", "property": "Raman spectrum", "method": {"name": "harmonic modes at Γ, from force constants by displacements in r²SCAN", "program": "The DFT code, with our own scripts for the modes and their symmetries", "known_error": "In our tests on 8 metals, half of 23 measured Raman lines were met within 2.1%, but three were 13 to 15% off."}, "notes": ["The lines' areas aren't calculated.", "Scattering by magnons is left out.", "The k-points can move a metal's low modes far: in our tests a denser mesh raised one by half in one metal, and made a large imaginary one real in another."], "caution": "Some of these results are doubtful; see the notes after them.", "structure": {"cell": {"a": 4.736}, "sites": [["V", "6c", 0.25, 0, 0.5], ["Ge", "2a", 0, 0, 0]], "relaxed_in": "r²SCAN", "starting_structure": "a measured one from the Crystallography Open Database"}, "values": {"lines_allowed_by_symmetry": 2, "strongest_line_cm-1": null, "strongest_line_percent_of_area": null, "strongest_line_efficiency_1e-9_per_cm_per_sr": null, "total_efficiency_1e-9_per_cm_per_sr": null, "lines": [{"frequency_cm-1": 180, "symmetry": "T2g", "kinetic_energy_and_motion": "V 100%"}, {"frequency_cm-1": 237, "symmetry": "Eg", "kinetic_energy_and_motion": "V 100%"}], "optical_modes_by_where_symmetry_allows_them": {"Raman": "Eg + T2g", "infrared": "2T1u", "neither Raman nor infrared": "A2g + T1g + 2T2u"}}, "ground_state": {"method": "r²SCAN", "program": "dft", "energy_above_hull_meV_per_atom": 0, "magnetic_order": "ferromagnetic", "kind_of_order_is_decided_in_this_method": false}, "notes_on_the_results": {"notes": ["In r²SCAN the crystal has no gap, so any laser would be in resonance.", "A separate calculation of its harmonic spectrum, by frozen waves, found no imaginary mode at its own wavevectors.", "The remaining notes are on the crystal's structure and ground state.", "The magnetic order is undecided, since the lowest states are too close to rank with confidence. DFT often gives a metal weak moments that the real one lacks, so this one's may not be real."]}, "run_times": {"this_property": ["r²SCAN finite-difference Γ-point phonons with their ground state (8 atoms, 864 k-points, spin-polarised): 2.4 min on 16 vCPUs (AMD EPYC)."]}}